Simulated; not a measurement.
{"title": "Br* + H* → HBr(g), at an atom of a step's edge and the lower terrace's nearest (Si–Br and C–H) on otherwise H-covered 4H-SiC(000-1) with bilayer steps", "sort": "recombinative desorption", "process": "epitaxy on 4H-SiC from the vapour, or its doping, pretreatment or contamination", "equation": "Br* + H* → HBr(g)", "surface": "H-covered 4H-SiC(000-1) with bilayer steps: the face that ends in C, with a strip of the top bilayer, four zigzag chains wide, that runs along ⟨11-20⟩ and repeats every eight. The slab is two atomic layers thinner between the strips. The site is at the edge that ends in atoms with one dangling bond each. At the other edge, a top atom of Si is bonded to the lower terrace, and one of C bears two H. The terraces are far narrower than an off-axis wafer's, and only one of the polytype's two sorts of bilayer is on top. Each dangling bond bears H, except at the reacting site. The site is an atom of a step's edge and the lower terrace's nearest (Si and C), of which the first bears Br and the second H. In the equation, * marks a group on the surface.", "series": [{"series": "recombinative desorption, as the reaction changes (crystal: 4H-SiC; face: (000-1) with bilayer steps; cover of the other sites: H; site: an atom of a step's edge and the lower terrace's nearest)", "what_changes": "the reaction", "here": "Br* + H* → HBr(g), at an atom of a step's edge and the lower terrace's nearest (Si–Br and C–H)"}, {"series": "recombinative desorption, as the face changes (reaction: Br* + H* → HBr(g); crystal: 4H-SiC; cover of the other sites: H; site: an atom of a step's edge and the lower terrace's nearest)", "what_changes": "the face", "here": "(000-1) with bilayer steps, at an atom of a step's edge and the lower terrace's nearest (Si–Br and C–H)"}, {"series": "recombinative desorption, as the site changes (reaction: Br* + H* → HBr(g); crystal: 4H-SiC; face: (000-1) with bilayer steps; cover of the other sites: H)", "what_changes": "the site", "here": "at an atom of a step's edge and the lower terrace's nearest (Si–Br and C–H)"}], "method": {"slab": "The slab has 6 atomic layers, and was built at the bulk's r²SCAN+rVV10 lattice constants. Its lowest two layers are held, as is the underside's ending of H. The top's reconstruction and cover were chosen, and weren't tested against others. For this record DFT relaxed all but the 96 held atoms of the slab's 232 (Si₈₀C₈₀H₇₁Br), in a periodic cell of 12.30 by 21.30 Å at 90° (2.62 nm²) that is 20 Å high.", "dft": "Plane-wave PAW DFT in our DFT code, with a cutoff of 510 eV (around which the plane waves fade out), the single k-point (0.25, 0.25), Gaussian smearing of 0.02 eV and a dipole correction. Each gas is one molecule in a box, at the same cutoff. Structures were converged on r²SCAN+rVV10's own forces, to 0.03 eV/Å unless a doubt says otherwise, by our optimiser, in which a learned potential only chooses the next point. Each energy is then a single point with a search for lower electronic states, magnetic ones included. The values in HSE06-D3(BJ), rev-vdW-DF2 and RPBE are such single points on r²SCAN+rVV10's structures, and not those methods' own minima or saddles. RPBE has no dispersion term, so can put a state that dispersion binds, as it does a large adsorbed molecule, far too high.", "search": "Paths were searched with the potential PET-MAD (PET-MAD-S 1.6, learned from r²SCAN without spin), with D3(BJ) added. From 1 choice of reacting atoms it relaxed 80 poses with the bonds half made, tried to climb from 1 of them to saddles, and drove the bonds from 10 other starts, and found 10 paths, repeats included. One of the lowest paths was then tried in DFT. Each saddle has a negative curvature in DFT, and was followed down on both sides. A lower path, or another reaction altogether, may exist.", "zero_point_terms": "They are harmonic, from the vibrations of 12 atoms at and around the reacting bonds, with all the others held. Each is for r²SCAN+rVV10's own states, and needn't suit a method whose value is between others."}, "known_errors": ["This sort of step missed our check against measurements. Against 6 measured barriers to the desorption of H₂ from Si, Ge and diamond, and of HCl and HBr from Ge, with zero-point terms added and the lowest of our mechanisms for each, r²SCAN+rVV10 was off by 0.33 eV on average (15% of their mean size), and too high in 4. On the same structures the error was 0.34 eV (15%) in HSE06-D3(BJ), 0.43 eV (19%) in rev-vdW-DF2, 0.49 eV (21%) in RPBE. Of 8 differences over 0.3 eV between those cases, r²SCAN+rVV10 had the right sign in 8, and was off by 0.63 eV (39%) on average. Most of the references rest on desorption peaks with an assumed prefactor, and are uncertain by about 15%. The largest misses, on diamond, are each for one mechanism. ", "In 94 random steps of this kind, a second search with two to four times the tries found a path more than 0.1 eV lower, or one with no barrier, in 6, where barriers averaged 1.0 eV. Six slower ones hadn't ended, and neither search can find a mechanism that wasn't among its routes.", "On our structures, mostly of non-metals, VASP's single points repeated 133 of r²SCAN+rVV10's barriers to 0.008 eV on average (1% of their mean size), and 159 reaction energies to 0.012 eV (1%). A finer k-mesh moved such values by under 0.01 eV on average (under 1%), and by 0.17 eV at most.", "Energies are electronic ones, extrapolated to no smearing, with no zero-point, thermal or entropy terms and no spin–orbit coupling. They hold for this slab and coverage, and the slab's size wasn't varied for this case."], "doubts": ["Some of these results are doubtful; see the notes after them."], "reacting_bonds": {"site_and_mechanism": "the two groups join and leave", "bonds_to_form": ["Br232–H231"], "bonds_to_break": ["C42–H231"], "bonds_free_to_break_or_stay": ["Si19–Br232"]}, "outcome": "One saddle was found on the path. The path's largest rise is from the surface before the step to the products apart.", "values": [{"quantity": "barrier", "definition": "The energy of the saddle less that of the surface before the step.", "eV": {"r²SCAN+rVV10": 4.13, "HSE06-D3(BJ)": 4.34, "rev-vdW-DF2": 3.94, "RPBE": 3.74}, "agreement": "The slab's 3 methods with dispersion span 0.40 eV, or 10% of r²SCAN+rVV10's value.", "zero_point_term_to_add_eV": {"r²SCAN+rVV10": -0.19}}, {"quantity": "reverse barrier, with further reactions", "definition": "The energy of the saddle less that of the path's end. It isn't that of the equation as written, since other bonds have changed too (in the path's end, Si19–H231 formed, and H231–Br232 parted).", "eV": {"r²SCAN+rVV10": 0.34, "HSE06-D3(BJ)": 0.33, "rev-vdW-DF2": 0.22, "RPBE": 0.21}, "agreement": "The slab's 3 methods with dispersion span 0.12 eV, or 35% of r²SCAN+rVV10's value.", "zero_point_term_to_add_eV": {"r²SCAN+rVV10": -0.03}}, {"quantity": "largest rise", "definition": "Each method's own largest rise from one state to a later one, between the reactants and the products, among the states that it calculated. In r²SCAN+rVV10 it's from the surface before the step to the products apart.", "eV": {"r²SCAN+rVV10": 4.56, "HSE06-D3(BJ)": 4.85, "rev-vdW-DF2": 4.43, "RPBE": 3.84}, "agreement": "The slab's 3 methods with dispersion span 0.42 eV, or 9% of r²SCAN+rVV10's value.", "zero_point_term_to_add_eV": {"r²SCAN+rVV10": -0.19}}, {"quantity": "reaction energy", "definition": "The energy of the products apart less that of the surface before the step. It's negative where the step releases energy. The surface after is the lowest of 2 relaxed forms.", "eV": {"r²SCAN+rVV10": 4.56, "HSE06-D3(BJ)": 4.85, "rev-vdW-DF2": 4.43, "RPBE": 3.84}, "agreement": "The slab's 3 methods with dispersion agree on the sign, and span 0.42 eV, or 9% of r²SCAN+rVV10's value. RPBE, without dispersion, has the same sign as r²SCAN+rVV10.", "zero_point_term_to_add_eV": {"r²SCAN+rVV10": -0.19}}, {"quantity": "reaction energy before anything leaves, with further reactions", "definition": "The energy of the path's end less that of the surface before the step. It isn't that of the equation as written, since other bonds have changed too (in the path's end, Si19–H231 formed, and H231–Br232 parted).", "eV": {"r²SCAN+rVV10": 3.79, "HSE06-D3(BJ)": 4.01, "rev-vdW-DF2": 3.72, "RPBE": 3.53}, "agreement": "The slab's 3 methods with dispersion agree on the sign, and span 0.29 eV, or 8% of r²SCAN+rVV10's value. RPBE, without dispersion, has the same sign as r²SCAN+rVV10.", "zero_point_term_to_add_eV": {"r²SCAN+rVV10": -0.16}}, {"quantity": "desorption energy of what leaves, with further reactions", "definition": "The energy of the products apart less that of the path's end. It includes the surface's relaxation afterwards, and no barrier to it was searched for. It isn't that of the equation as written, since other bonds have changed too (in the path's end, Si19–H231 formed, and H231–Br232 parted).", "eV": {"r²SCAN+rVV10": 0.77, "HSE06-D3(BJ)": 0.84, "rev-vdW-DF2": 0.71, "RPBE": 0.31}, "agreement": "The slab's 3 methods with dispersion agree on the sign, and span 0.13 eV, or 17% of r²SCAN+rVV10's value. RPBE, without dispersion, has the same sign as r²SCAN+rVV10.", "zero_point_term_to_add_eV": {"r²SCAN+rVV10": -0.02}}], "rate_constants": {"about": "log₁₀ of rates in s⁻¹ over one saddle at one site, by harmonic transition-state theory. Each takes its method's energies, and r²SCAN+rVV10's quantum vibrations of the atoms that the zero-point terms cover, with those under 50 cm⁻¹ raised to that. The spread is that of the methods with dispersion. It isn't the whole error, since tunnelling, other paths, anharmonic motion and the other atoms' entropy are left out. None is given where a barrier is too low for the theory, or from a molecule that the method binds by under 3kT. They haven't been checked against measurements, and aren't rates of growth or etching.", "tables": [{"of": "From the surface before the step over the saddle. The products lie above this saddle, so the whole step can be far slower.", "rates": [{"celsius": 1100, "log10_per_second": {"r²SCAN+rVV10": 0.3, "HSE06-D3(BJ)": -0.5, "rev-vdW-DF2": 1.0, "RPBE": 1.7}, "spread_in_decades": 1.5}, {"celsius": 1350, "log10_per_second": {"r²SCAN+rVV10": 2.6, "HSE06-D3(BJ)": 1.9, "rev-vdW-DF2": 3.2, "RPBE": 3.8}, "spread_in_decades": 1.3}, {"celsius": 1600, "log10_per_second": {"r²SCAN+rVV10": 4.3, "HSE06-D3(BJ)": 3.7, "rev-vdW-DF2": 4.8, "RPBE": 5.3}, "spread_in_decades": 1.1}]}]}, "states": {"about": "All of these are r²SCAN+rVV10's, unless a key names another method. An atom's number is its place in the cell, and a bonded neighbour is any atom within about 1.3 times the sum of the covalent radii, which at a saddle can be a mere contact. Energies count from the surface before the step, with any arriving gas far away. An imaginary wavenumber is from DFT's curvature along a direction that the optimiser's model gave, so its size is a lower limit. Stiff vibrations are the harmonic ones above 1300 cm⁻¹, of the atoms around the reacting bonds alone. Atoms' moments are Hirshfeld's. A slab's gap and edges are those of the whole thin slab at its k-points, surface states and underside included, so they aren't the material's own. Those points omit Γ, so they can overstate even the slab's gap, and serve only to compare states. Where a molecule has no bound empty level, its LUMO is a state of its box. The dipole is the whole cell's, and is positive where its positive end is on top.", "in_order": [{"state": "the surface before the step", "is": "a minimum", "energy_eV": 0.0, "lengths_Å": {"Br232–H231": 2.68, "C42–H231": 1.1, "Si19–Br232": 2.3}, "stiff_vibrations_per_cm": [3017, 3017, 3025], "bonded_neighbours_Å": {"Si19": "C3 1.85, C2 1.85, C47 1.88, Br232 2.30", "C42": "H231 1.10, Si74 1.86, Si70 1.86, Si75 1.87", "H231": "C42 1.10", "Br232": "Si19 2.30"}, "bader_charges_e": {"Si19": 2.84, "C42": -2.23, "H231": 0.04, "Br232": -0.73}, "gap_eV": {"r²SCAN+rVV10": 3.28, "HSE06-D3(BJ)": 3.89}, "band_edges_from_the_vacuum_eV": {"r²SCAN+rVV10": {"highest_filled": -4.66, "lowest_empty": -1.37}, "HSE06-D3(BJ)": {"highest_filled": -5.06, "lowest_empty": -1.17}}, "dipole_e_Å": 2.33}, {"state": "the path's start", "is": "a minimum", "energy_eV": 0.0, "lengths_Å": {"Br232–H231": 2.68, "C42–H231": 1.1, "Si19–Br232": 2.3}}, {"state": "the saddle", "is": "a saddle", "energy_eV": 4.13, "lengths_Å": {"Br232–H231": 1.46, "C42–H231": 2.55, "Si19–Br232": 4.01}, "angles_deg": {"C42–H231–Br232": 138, "Si19–Br232–H231": 28}, "imaginary_wavenumber_per_cm": 322, "stiff_vibrations_per_cm": [2077, 3019, 3023], "bonded_neighbours_Å": {"Si19": "C47 1.85, C2 1.86, C3 1.87", "C42": "Si75 1.83, Si74 1.84, Si70 1.85", "H231": "Br232 1.46", "Br232": "H231 1.46"}, "bader_charges_e": {"Si19": 2.28, "C42": -2.36, "H231": 0.16, "Br232": -0.26}, "moments_muB": {"cell": 0.0, "C42": 0.49, "Si19": -0.4}, "gap_eV": {"r²SCAN+rVV10": 0.85, "HSE06-D3(BJ)": 1.26}, "dipole_e_Å": 2.32}, {"state": "the path's end", "is": "a minimum", "energy_eV": 3.79, "lengths_Å": {"Br232–H231": 1.84, "C42–H231": 3.25, "Si19–Br232": 3.46}, "stiff_vibrations_per_cm": [3020, 3020], "bonded_neighbours_Å": {"Si19": "H231 1.63, C2 1.85, C3 1.85, C47 1.86", "C42": "Si75 1.83, Si74 1.84, Si70 1.84", "H231": "Si19 1.63, Br232 1.84", "Br232": "H231 1.84"}, "bader_charges_e": {"Si19": 2.75, "C42": -2.29, "H231": -0.4, "Br232": -0.35}, "moments_muB": {"cell": 2.0, "C42": 0.6, "Br232": 0.5, "Si19": 0.18}, "gap_eV": {"r²SCAN+rVV10": 0.79, "HSE06-D3(BJ)": 1.4}, "dipole_e_Å": 2.12, "other_bonds_since_the_reactants": "Si19–H231 formed"}, {"state": "the surface after the step", "is": "a minimum", "stiff_vibrations_per_cm": [3017, 3019], "bonded_neighbours_Å": {"Si19": "C2 1.87, C47 1.87, C3 1.87", "C42": "Si75 1.83, Si74 1.84, Si70 1.84"}, "bader_charges_e": {"Si19": 2.2, "C42": -2.34}, "moments_muB": {"cell": 0.0, "C42": 0.55, "Si19": -0.52}, "gap_eV": {"r²SCAN+rVV10": 0.94, "HSE06-D3(BJ)": 1.43}, "band_edges_from_the_vacuum_eV": {"r²SCAN+rVV10": {"highest_filled": -3.8, "lowest_empty": -2.86}, "HSE06-D3(BJ)": {"highest_filled": -4.04, "lowest_empty": -2.61}}, "dipole_e_Å": 2.48}, {"state": "the leaving gas", "is": "a molecule of HBr", "lengths_Å": {"Br232–H231": 1.42}, "stiff_vibrations_per_cm": [2636], "bonded_neighbours_Å": {"H231": "Br232 1.42", "Br232": "H231 1.42"}, "bader_charges_e": {"H231": 0.13, "Br232": -0.13}, "homo_lumo_gap_eV": {"r²SCAN+rVV10": 6.8, "HSE06-D3(BJ)": 7.32}}]}, "structures": {"about": "Positions in Å of the reacting groups and the atoms that hold them, with the vacuum along +z. The slab is periodic in its plane, so two bonded atoms may be printed a cell apart. The minima and saddles are r²SCAN+rVV10's.", "the path's start": "C2 4.60 9.75 13.13; C3 7.70 9.75 13.13; Si19 6.15 8.92 12.55; C42 4.61 6.21 10.57; C47 6.15 8.86 10.67; Si70 4.61 4.44 10.00; Si74 3.07 7.10 10.00; Si75 6.15 7.09 10.00; H231 4.60 6.19 11.67; Br232 6.15 6.94 13.73", "the saddle": "C2 4.60 9.71 13.12; C3 7.67 9.68 13.12; Si19 6.12 8.89 12.45; C42 4.62 6.24 10.50; C47 6.15 8.89 10.60; Si70 4.62 4.45 10.02; Si74 3.07 7.11 10.02; Si75 6.16 7.11 10.01; H231 5.35 6.24 12.93; Br232 5.42 5.29 14.05", "the path's end": "C2 4.61 9.73 13.13; C3 7.69 9.72 13.13; Si19 6.15 8.92 12.49; C42 4.61 6.22 10.44; C47 6.15 8.88 10.63; Si70 4.61 4.43 10.02; Si74 3.06 7.11 10.01; Si75 6.16 7.10 10.01; H231 6.11 7.40 13.08; Br232 5.96 5.80 13.97"}, "notes_on_the_results": {"doubts": ["By the path's end, Si19–H231 formed, and H231–Br232 parted too. The equation doesn't show that, and the energies include it.", "The total spin changes between the saddle and the path's end. The crossing between the spin states wasn't calculated, and may lie higher or slow the step.", "The total spin changes between the path's end and the products apart. The crossing between the spin states wasn't calculated, and may lie higher or slow the step."]}, "run_times": ["relaxations with the learned potential PET-MAD and D3(BJ) (232 atoms): 105 s on 8 vCPUs (AMD EPYC).", "search for the step's paths with the learned potential PET-MAD and D3(BJ) (232 atoms): 873 s on 16 vCPUs (AMD EPYC).", "r²SCAN+rVV10 relaxation in our DFT code, with the learned potential PET-MAD choosing the steps, 4 runs (230 to 232 atoms): 106 to 491 s each on 16 vCPUs (AMD EPYC).", "r²SCAN+rVV10 single point in our DFT code, with a search for lower electronic states, 8 runs (230 to 232 atoms): 188 to 609 s each on 16 vCPUs (AMD EPYC).", "r²SCAN+rVV10 search for saddles and their ends in our DFT code, with the learned potential PET-MAD choosing the steps (232 atoms): 7,835 s on 16 vCPUs (AMD EPYC).", "r²SCAN+rVV10 relaxation of a molecule in our DFT code, with the learned potential PET-MAD choosing the steps (2 atoms): 20 s on 8 vCPUs (AMD EPYC).", "r²SCAN+rVV10 single point of a molecule in our DFT code, with a search for lower electronic states (2 atoms): 22 s on 8 vCPUs (AMD EPYC).", "rev-vdW-DF2 single point of a molecule in our DFT code, with a search for lower electronic states (2 atoms): 21 s on 8 vCPUs (AMD EPYC).", "RPBE single point of a molecule in our DFT code, with a search for lower electronic states (2 atoms): 12 s on 8 vCPUs (AMD EPYC).", "HSE06-D3(BJ) single point of a molecule in our DFT code, with a search for lower electronic states (2 atoms): 23 s on 8 vCPUs (AMD EPYC).", "rev-vdW-DF2 single point in our DFT code, with a search for lower electronic states (232 atoms): 114 s on 16 vCPUs (AMD EPYC).", "RPBE single point in our DFT code, with a search for lower electronic states (232 atoms): 121 s on 16 vCPUs (AMD EPYC).", "HSE06-D3(BJ) single point in our DFT code, with a search for lower electronic states (232 atoms): 28 s on one H200.", "rev-vdW-DF2 single points on 3 structures in our DFT code, with a search for lower electronic states (232 atoms): 798 s on 16 vCPUs (AMD EPYC).", "RPBE single points on 3 structures in our DFT code, with a search for lower electronic states (232 atoms): 571 s on 16 vCPUs (AMD EPYC).", "HSE06-D3(BJ) single points on 3 structures in our DFT code, with a search for lower electronic states (232 atoms): 70 s on one H200.", "r²SCAN+rVV10 force constants by finite differences in our DFT code, 4 runs (230 to 232 atoms): 1,822 to 5,021 s each on 16 vCPUs (AMD EPYC, Intel Xeon).", "r²SCAN+rVV10 force constants by finite differences in our DFT code (2 atoms): 39 s on 8 vCPUs (AMD EPYC)."]}